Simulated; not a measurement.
{"formula": "Pb2ThCl8", "space_group": "Cm", "property": "refractive index and optical absorption", "method": {"name": "r²SCAN with spin–orbit coupling, by independent particles, with the shift that would give HSE06's gap without the coupling, and without excitons, local fields or phonons", "program": "dft", "known_error": "In our tests it missed 15 measured gaps of compounds of Tl, Pb or Bi by 0.4 eV on average, mostly too low, and eight refractive indices were 4% too high."}, "notes": ["Each transition is smeared by 0.1 eV, which limits how well an onset is placed.", "In our tests on five halides of Tl or Pb, HSE06's gap with the coupling was 0.4 to 1.0 eV narrower than the measured one.", "The remaining notes are on the crystal's structure and ground state.", "Without spin–orbit coupling, the gap in r²SCAN+rVV10 of a halide of Tl or Pb is typically about 10% too narrow.", "With spin–orbit coupling a gap in r²SCAN+rVV10 is usually too narrow, so it needn't be nearer the real one than the gap without."], "structure": {"cell": {"a": 8.482, "b": 12.889, "c": 6.088, "beta": 117.36}, "sites": [["Pb", "4b", 0, 0.1856, 0], ["Th", "2a", 0.4975, 0, 0.7489], ["Cl", "2a", 0.1629, 0, 0.3263], ["Cl", "2a", 0.8174, 0, 0.7046], ["Cl", "4b", 0.2286, 0.3725, 0.1486], ["Cl", "4b", 0.2885, 0.1259, 0.8912], ["Cl", "4b", 0.4925, 0.1886, 0.5365]], "relaxed_in": "r²SCAN+rVV10", "starting_structure": "a calculated one from the Alexandria database"}, "values": {"refractive_index_at_long_wavelengths": 2.08, "electronic_permittivity": 4.33, "refractive_index_at_589_nm": 2.16, "refractive_index_at_589_nm_by_polarisation": {"perpendicular to the ab plane": 2.03, "along a": 2.18, "along b": 2.26}, "birefringence_at_long_wavelengths": 0.195, "birefringence_at_589_nm": 0.223, "abbe_number": 19, "onset_of_direct_absorption_at_1_per_μm_eV": 4.07, "onset_above_band_gap_eV": 0.28, "onset_of_direct_absorption_at_10_per_μm_eV": 4.32, "direct_absorption_at_589_nm_per_μm": 0, "efficiency_of_an_ideal_solar_cell_0.5_μm_thick_by_direct_absorption_percent": 0.0}, "ground_state": {"method": "r²SCAN+rVV10", "program": "dft", "energy_above_hull_meV_per_atom": 40, "magnetic_order": "none"}, "notes_on_the_results": {"notes": ["Every transition is moved up by 0.64 eV, which without the coupling would make the least direct gap 4.33 eV, as in HSE06. The coupling narrows r²SCAN's least direct gap by 0.49 eV, to 3.20 eV, which the shift makes 3.84 eV. It narrows r²SCAN's band gap by 0.51 eV, and the same change turns the 4.30 eV in HSE06 into 3.79 eV.", "Some polarisation reaches 1 per μm at 4.00 eV, and at 4.15 eV all of them do, a spread of 0.15 eV. The first polarisation lies along b and the last nearly perpendicular to the ab plane, 90° apart.", "Up to 11 eV, the mean ε₂, smoothed by 0.1 eV, has a peak of 5.4 at 6.6 eV.", "Without the coupling, by the same functional and shift, absorption would reach 1 per μm at 4.74 eV, which is 0.44 eV above its band gap of 4.30 eV; the index at 589 nm would be 2.12; the Abbe number would be 23.5; a film's efficiency would be 0.0%."]}, "run_times": {"this_property": ["r²SCAN single point, 2 runs (11 atoms): 19 s (36 k-points) and 43 s (150 k-points) on 4 vCPUs (Intel Xeon).", "r²SCAN single point with band energies, 3 runs (11 atoms, 36 k-points): from 13 s (bands at 95 k-points) to 21 s (bands at 84 k-points) on 16 vCPUs (Intel Xeon), summing to 48 s.", "HSE06 single point with band energies (11 atoms, 3×3×3 k-mesh, bands at 8 k-points): 39 s on 16 vCPUs (Intel Xeon).", "r²SCAN+SOC single point with band energies (11 atoms, 36 k-points, with a search for the band edges over many further k-points): 21 s on 16 vCPUs (Intel Xeon).", "r²SCAN+SOC single point with independent-particle optics (11 atoms, 54 k-points, 1,458-point k-mesh for the optics, 228 bands): 14 min on 16 vCPUs (Intel Xeon).", "r²SCAN single point with independent-particle optics (11 atoms, 54 k-points, 1,458-point k-mesh for the optics, 114 bands): 2.6 min on 16 vCPUs (Intel Xeon).", "r²SCAN single point with independent-particle optics (11 atoms, 60 k-points, 30-point k-mesh for the optics, 114 bands, k·p interpolation between the k-points): 1.8 min on 4 vCPUs (Intel Xeon).", "Together these used 5.1 vCPU-hours."]}}